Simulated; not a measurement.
{"formula": "BiO(NO3)", "space_group": "Aem2", "property": "Seebeck coefficient against doping and temperature", "of": {"carriers": "holes"}, "method": {"name": "Boltzmann equation at a constant relaxation time, on r²SCAN's bands with spin–orbit coupling and without rVV10", "program": "The DFT code and BoltzTraP2 26.3.1", "known_error": "In our only tests with gaps over 1 eV in r²SCAN, on three oxides and TiCoSb, whose gaps reach 2.2 eV, it fell short of all 14 measured coefficients, typically by a third. Our checks add no k-points between the lines that a note describes, so a value can occasionally be off by several times what they show, above all where many bands cross near an edge, as in a supercell."}, "notes": ["Each mass is that of one parabolic band with as many holes and the same conductivity or Seebeck coefficient.", "The values without an axis are for grains of all orientations side by side.", "While one sign of carrier conducts, the coefficient depends on how the relaxation time changes with energy, and not on its length. The second set of values has scattering in proportion to the density of states, which in doped crystals missed measurements by more, nearly always falling short, and sometimes had the wrong sign.", "Doping only moves the Fermi level in the static crystal's bands, which is crude at 10²¹ per cm³. Phonon drag and polarons are left out, and whether the crystal can be so doped or so heated isn't calculated.", "The remaining notes are on the crystal's structure and ground state.", "Without spin–orbit coupling, a wide gap in r²SCAN+rVV10 of an oxide of Bi is typically within about 10% of the measured edge of absorption.", "With spin–orbit coupling a gap in r²SCAN+rVV10 is usually too narrow, so it needn't be nearer the real one than the gap without."], "caution": "Some of these results are doubtful; see the notes after them.", "values": {"net_doping_per_cm3": [1e+18, 1e+19, 1e+20, 1e+21], "seebeck_coefficient_microvolt_per_K": {"300 K": [796, 598, 399, 200], "600 K": [840, 642, 443, 244], "900 K": [861, 663, 464, 264]}, "seebeck_coefficient_with_scattering_by_density_of_states_microvolt_per_K": {"300 K": [795, 596, 399, 212], "600 K": [852, 654, 456, 257], "900 K": [869, 671, 472, 272]}, "seebeck_coefficient_by_axis_microvolt_per_K": {"a": {"300 K": [765, 566, 368, 168], "600 K": [833, 634, 436, 240], "900 K": [887, 688, 490, 295]}, "b": {"300 K": [797, 599, 400, 200], "600 K": [836, 638, 439, 238], "900 K": [854, 656, 457, 257]}, "c": {"300 K": [803, 605, 406, 210], "600 K": [853, 655, 456, 257], "900 K": [871, 673, 474, 274]}}, "conductivity_over_relaxation_time_1e18_per_ohm_m_s": {"300 K": [0.0055, 0.055, 0.55, 5.2], "600 K": [0.0044, 0.044, 0.44, 4.2], "900 K": [0.0037, 0.037, 0.37, 3.6]}, "conductivity_over_relaxation_time_by_axis_1e18_per_ohm_m_s": {"a": {"300 K": [0.0013, 0.013, 0.13, 1.1], "600 K": [0.00084, 0.0084, 0.083, 0.78], "900 K": [0.00074, 0.0074, 0.073, 0.71]}, "b": {"300 K": [0.011, 0.11, 1.1, 11], "600 K": [0.0089, 0.089, 0.89, 8.5], "900 K": [0.0073, 0.073, 0.72, 7.0]}, "c": {"300 K": [0.0039, 0.039, 0.39, 3.7], "600 K": [0.0034, 0.034, 0.34, 3.3], "900 K": [0.003, 0.03, 0.3, 3.0]}}, "fermi_level_below_the_valence_band_top_eV": {"300 K": [-0.18, -0.12, -0.06, 0.0], "600 K": [-0.41, -0.29, -0.17, -0.05], "900 K": [-0.65, -0.47, -0.29, -0.11]}, "conductivity_mass_in_electron_masses": {"300 K": [5.1, 5.1, 5.1, 5.4], "600 K": [6.4, 6.4, 6.5, 6.7], "900 K": [7.7, 7.7, 7.7, 7.9]}, "seebeck_mass_in_electron_masses": {"300 K": [10, 10, 10, 9.6], "600 K": [7.3, 7.3, 7.3, 6.9], "900 K": [5.7, 5.7, 5.7, 5.5]}, "highest_power_factor_over_relaxation_time_1e10_W_per_m_K2_s": {"300 K": 21, "600 K": 25, "900 K": 25}, "doping_at_that_power_factor_per_cm3": {"300 K": 1e+21, "600 K": 1e+21, "900 K": 1e+21}, "seebeck_coefficient_at_that_power_factor_microvolt_per_K": {"300 K": 200, "600 K": 244, "900 K": 264}, "gap_of_these_bands_eV": 2.87}, "structure": {"cell": {"a": 9.434, "b": 5.762, "c": 5.763}, "sites": [["Bi", "4c", 0.1285, 0.25, 0], ["N", "4c", 0.3586, 0.25, 0.3599], ["O", "4a", 0, 0, 0.2079], ["O", "4c", 0.4629, 0.25, 0.4771], ["O", "8d", 0.2975, 0.0626, 0.2906]], "relaxed_in": "r²SCAN+rVV10", "starting_structure": "a calculated one, made by putting other elements into a structure from the Materials Project or the Crystallography Open Database and relaxing it with the learned potential PET-OMat"}, "ground_state": {"method": "r²SCAN+rVV10", "program": "dft", "energy_above_hull_meV_per_atom": 43, "magnetic_order": "none"}, "notes_on_the_results": {"notes": ["The holes are so heavy that they may hop rather than move in bands, which the calculation assumes.", "The bands have a gap of 2.87 eV, against a gap of 3.36 eV without spin–orbit coupling.", "Within 0.3 eV of their top, the valence bands have maxima at the zone-boundary point k = (0, 0, 1) (one valley), at a point near k = (0.04, 0.47, 0.32) (4 valleys, 0.01 eV lower), at the zone-boundary point k = (0.5, 0.5, 0.5) (2 valleys, in one spin–orbit branch, 0.06 eV lower) and at the zone-boundary point k = (0.5, 0, 1) (one valley, 0.17 eV lower). Here k is in the reciprocal axes of the conventional cell. Valleys with a barrier of under 15 meV between them count as one. Where the coupling parts the spins, a valley that is named for a point may lie beside it. Where two bands cross, the interpolation can make the crossing look like a valley.", "The sums count the calculated bands' states within 1.2 eV of the band edges, with BoltzTraP2's limit on the Fermi function's argument (fd._FD_XMAX) set to 60. For the second set, our script finds the mean squared velocity at each energy in bins of 0.005 meV, on up to eight randomly shifted k-meshes.", "BoltzTraP2 interpolated the bands from 1,296 k-points that symmetry leaves distinct, and misses further points near the edges by about 1 meV. The crystal's lattice planes lie up to 9.4 Å apart, so each k-point near a band edge was put on a line of 16 across the zone, at right angles to those planes. As a check, the sums were repeated with lines of half as many, and with a Fourier series that is smoother from one line to the next, each time with other random shifts. That changes the given tables of Seebeck coefficients and conductivities by 1% or less, with a coefficient's size taken as at least 86 μV/K and at most 500.", "The highest power factor is sought among the dopings of 10¹⁷ to 10²¹ per cm³ that give the coefficient the carriers' own sign, and leave the Fermi level within 0.5 eV of the gap. At 300, 600 and 900 K it is still rising at one of those limits.", "The remaining notes are on the crystal's structure and ground state.", "The crystal lies 43 meV per atom above another structure of this formula, one built by analogy with a form of YNO₄, in space group Pcca."]}, "run_times": {"this_property": ["r²SCAN single point, 2 runs (12 atoms): 11 s (64 k-points) and 21 s (256 k-points) on 4 vCPUs (AMD EPYC).", "r²SCAN single point with band energies, 3 runs (12 atoms, 64 k-points): from 12 s (bands at 20 k-points) to 23 s (bands at 80 k-points) on 4 vCPUs (AMD EPYC), summing to 48 s.", "r²SCAN+SOC single point with band energies, 3 runs (12 atoms, 64 k-points): from 25 s (bands at 62 k-points) to 41 s (bands at 233 k-points) on 16 vCPUs, summing to 99 s.", "r²SCAN+SOC single point with band energies, 4 runs (12 atoms, 64 k-points): from 83 s (bands at 219 k-points) to 2.1 min (bands at 220 k-points) on 16 vCPUs (Intel Xeon), summing to 7.3 min.", "BoltzTraP2, band interpolation and Boltzmann transport, 3 runs (12 atoms, 20 bands): from 31 s to 44 s (both of those: 1,296 irreducible k-points) on 4 vCPUs (AMD EPYC), summing to 1.9 min.", "BoltzTraP2, band interpolation and search for valleys (12 atoms, 20 bands, 424 irreducible k-points): 4 s on 4 vCPUs (AMD EPYC).", "Together these used 2.6 vCPU-hours."]}}